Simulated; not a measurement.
{"formula": "Cs2BiSb2", "space_group": "Fmmm", "property": "effective masses", "method": {"name": "r²SCAN+rVV10 without spin–orbit coupling or phonons, as the bare bands' conductivity masses, averaged over each edge's carriers at 300 K", "program": "The DFT code and BoltzTraP2 26.3.1", "known_error": "In our tests against HSE06 with spin–orbit coupling, r²SCAN's mean masses were 8% off for the electrons of 12 semiconductors and 13% off for the holes of nine, which were mostly too light."}, "notes": ["A carrier's mass is the harmonic mean over directions.", "The distance to the next band is the least at one k-point, among the states within 0.1 eV of the edge.", "Spin–orbit coupling on its heavy atoms can change the masses markedly.", "Coordinates of k are in the reciprocal axes of the conventional cell.", "The remaining notes are on the crystal's structure and ground state.", "Without spin–orbit coupling, the gap in r²SCAN+rVV10 of a compound of Pb, Bi or Po can be far wider than the real one, as it is in PbTe and Bi₂Te₃."], "values": {"electron_mass_mₑ": 2.0, "electron_masses_by_direction_mₑ": {"along a": 1.1, "along b": 2.7, "along c": 6.7}, "electron_density_of_states_mass_mₑ": 3.4, "effective_density_of_conduction_states_at_300_K_per_cm3": 1.6e+20, "conduction_bottom_at": "zone-boundary point k = (0, 1, 0)", "distance_to_the_next_conduction_band_eV": 0.01, "hole_mass_mₑ": 0.51, "hole_masses_by_direction_mₑ": {"along b": 0.35, "along a": 0.56, "along c": 0.79}, "hole_density_of_states_mass_mₑ": 0.48, "effective_density_of_valence_states_at_300_K_per_cm3": 8.4e+18, "valence_top_at": "zone-boundary point k = (0, 1, 0)", "distance_to_the_next_valence_band_eV": 0.71}, "structure": {"cell": {"a": 9.906, "b": 11.638, "c": 16.482}, "sites": [["Cs", "8f", 0.25, 0.25, 0.25], ["Cs", "8h", 0, 0.2508, 0], ["Bi", "8i", 0, 0, 0.3273], ["Sb", "16n", 0.2494, 0, 0.416]], "relaxed_in": "r²SCAN+rVV10", "starting_structure": "a calculated one, made by putting other elements into a structure from the Materials Project or the Crystallography Open Database and relaxing it with the learned potential PET-OMat"}, "ground_state": {"method": "r²SCAN+rVV10", "program": "dft", "energy_above_hull_meV_per_atom": 30, "magnetic_order": "none"}, "run_times": {"this_property": ["r²SCAN+rVV10 single point with band energies, 6 runs (10 atoms, 45 k-points): from 11 s (bands at 31 k-points) to 54 s (bands at 259 k-points) on 16 vCPUs (Intel Xeon), summing to 3.6 min.", "BoltzTraP2, band interpolation and Boltzmann transport (10 atoms, 4 bands, 695 irreducible k-points): 14 s on 4 vCPUs (Intel Xeon).", "Together these used 59 vCPU-minutes."]}}